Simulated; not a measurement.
{"property": "capture of carriers at a defect's level", "host": "β-Ga₂O₃", "formula": "Ga2O3", "space_group": "C2/m", "defect": "Mg on a site of Ga next to Zn on a site of Ga", "symbol": "Mg_Ga–Zn_Ga", "level": "(-1/-2)", "lies_on": "site 1 of Ga's 2 kinds (4 O at a mean 1.84 Å in the crystal) and site 2 of Ga's 2 kinds (6 O at a mean 2.00 Å in the crystal)", "method": "Every value is calculated by DFT, and not measured, in our plane-wave PAW DFT code. Each is under its method's name: the screened hybrid HSE06; DD-r²SCAN, which is r²SCAN with a share of 1/ε∞ = 0.265 of unscreened exact exchange; the middle-range hybrid HISS; or plain r²SCAN, whose gap is too narrow. The cell has 170 sites, on r²SCAN's lattice, with one mean-value k-point and smooth cutoffs centred on 510 eV (HSE06 and HISS) and 540 eV (DD-r²SCAN and r²SCAN). Each charge's start came from a search of many sites, shapes and spins in r²SCAN and HSE06, on an earlier build. HSE06 relaxed those starts. To find two states that a downhill path joins, one charge's structure is then given the other charge and relaxed. Each method relaxed both states at those spins, and followed each along the line through the minima, with closed shells kept unpolarised. Lower electronic states were searched for at both minima's structures, and not at the other points. The points take a looser SCF tolerance than the default, which moved a test's energy by under 0.2 meV. Where the carrier leaves its orbital on the defect, the difference of the two curves is extended as a straight line. Levels have Kumagai and Oba's correction (Phys. Rev. B 89, 195205), and count from that method's own band edges. The ions beyond the cell are added, as a second vibration that a point charge displaces, to the relaxation energies, Huang–Rhys factors, light, barriers and cross-sections. Cross-sections follow Alkauskas, Yan and Van de Walle (Phys. Rev. B 90, 075202), on each method's anharmonic curves. All take HSE06's electron–phonon coupling with the bands within 26 meV of the edge, uncorrected for the cell's charge, and a point charge's Sommerfeld factor at HSE06's harmonic mean mass. That analysis is by our own code. There is no spin–orbit coupling, dispersion term, vibrational entropy or narrowing of the gap by vibrations.", "lab_check": {"result": "This kind missed most of the marks that were set before it was compared with measurements. Only its levels passed. The figures are HSE06's, mostly for Si, Ge and GaN, and no gate oxide or silicon nitride was checked.", "levels": "Passed in HSE06 and DD-r²SCAN, and missed in the other two. 55 of 57 were found, and missed by 0.13 eV on average (10% of the gap), and by up to 0.67. DD-r²SCAN's missed by 0.13, HISS's by 0.18 and r²SCAN's by 0.28. Differences within a host missed by 0.14 eV, which is 90% of their mean size, though those over 0.2 eV had the right sign in 93% of pairs. The only three in oxides (Ga₂O₃ and ZnO) were all about 0.4 eV too shallow (34 to 71% of their depth). HSE06's gaps of GaN and AlN are 8% too narrow, and the other hybrids' 5 to 16% too wide. Oxides' gaps may be further off.", "relaxation_energies": "Missed. 20 were too large by 0.17 eV on average (53% of the measured mean), as an offset and not a factor, and the other hybrids' were larger still. In GaN about 0.07 eV of that comes from how the measured ones are defined. Changes within a host were good to 28%, and those over 0.1 eV had the right sign in 96% of pairs. Ten phonon energies were 37% too low, largely as they leave out the ions beyond the cell.", "light": "Missed. All 16 energies were too low, by 0.45 eV on average (17%; DD-r²SCAN's missed by 12% and HISS's by 11%) and by up to 1.3 in ZnO, though changes over 0.2 eV within a host all had the right sign. Ten widths in GaN were within 11% on average, but their order was unreliable.", "cross_sections": "Missed badly. 30 of 44 got a value. The 16 that release under three times their relaxation energy were off by a median factor of 10, and by up to 10⁵. The other 14 were off by a median factor of about 6,000, and by up to 10¹⁰ or more, nearly all too low, as were all 7 at attractive centres.", "barriers": "Missed. The cross-sections' own had a value for only 11, which missed by 0.02 eV on average, or as much as their size. Of the 16 classical barriers on the curves, 8 were under 0.1 eV, and the rest were 0.12 to 2.3 eV. So a high barrier or a small cross-section here doesn't show that the real capture is slow."}, "known_error": "A random sample, of 69 levels of 25 defects, was repeated in HSE06 in a cell about twice as large, at one k-point. In gaps over 2 eV the levels moved by 0.3% of the gap on average, the relaxation energies by 1.5% of their mean and the barriers by 5% of theirs. In narrower gaps those were 1.3%, 7% and 27%, the last mostly in a few cases. Cross-sections typically moved under twofold, but at worst by over 10⁵ (in Ge). By the later, fuller set of those repeats, about one in nine distances between the minima, and one in seven Huang–Rhys factors, moved by 10% or more. Searching 26 crossings in all coordinates changed their barriers by about 20% of their mean, and lowered 5 by over 0.1 eV. In a small cell, VASP's HSE06 repeated 172 sums of the two relaxation energies to 0.3% of their mean in the wider gaps, and to 0.5% in the narrower. In one more it ended in another electronic state, and was 55% higher. A barrier that rests on an extended curve is rough. Searching 61 defects again, with three times the random moves, found a lower state at 7 of their 183 stable charges (4%).", "definitions": "Q is the mass-weighted distance along the straight line from the higher charge's minimum (x = 0) to the lower's (x = 1). A charge's relaxation energy is its energy at the other's structure above its own minimum. Its phonon energy is from the cell's curvature along Q about that minimum, and its Huang–Rhys factor counts the phonons in its relaxation. A barrier on the curves is the least classical energy at which the two states meet, with the carrier at its band's edge. Tunnelling or a crossing off the line can make a real activation energy far lower, and a repulsive centre's field adds to it. Marcus's is (released − λ)²/4λ, for the mean relaxation energy λ, where the two are within twofold. A capture is inverted if it releases more than the final charge's relaxation energy. Light's energies are vertical ones, between the level and that band's edge. They're given where they lie in the gap and both charges keep the carrier on the defect, and don't show that it glows. A width is at half height, for a Gaussian. It takes one vibration along the line for all those in the cell, and so is narrower than they would give wherever soft and stiff ones both take part. A cross-section is for direct capture by many phonons alone, into one final structure, and is the coefficient over √(3kT/m), with the density-of-states mass. It leaves out capture through excited or hydrogen-like states, other vibrations, Auger capture and light, so a real one can be far larger. The carrier is taken to be in its band, though many oxides trap holes by themselves. A host's atom between the sites, with an empty site beside it, has sometimes just swung aside by about 1 Å, with its bonds whole. A small v is a vacancy.", "notes_with_values_in_HSE06_unless_they_name_another_method": ["In this host HSE06 traps a hole with no defect, about 0.24 eV from its band's edge. So a defect binds one only by as much as its level is deeper than that.", "Some of these results are doubtful; see the notes after them."], "band_gap_eV": {"HSE06": 4.21, "DD-r²SCAN": 5.54, "HISS": 5.39, "r²SCAN": 3.02}, "level_above_valence_band_eV": {"HSE06": 1.4, "DD-r²SCAN": 2.11, "HISS": 1.9, "r²SCAN": 0.78}, "distance_between_the_minima_u½Å": {"HSE06": 2.4, "DD-r²SCAN": 2.6, "HISS": 2.71, "r²SCAN": 1.23}, "longest_move_of_an_atom_Å": {"HSE06": 0.28, "DD-r²SCAN": 0.25, "HISS": 0.24, "r²SCAN": 0.11}, "part_of_each_relaxation_energy_from_ions_beyond_the_cell_eV": 0.3, "states": [{"charge": -1, "net_spin_μB": 1, "structure_in_HSE06": "One Mg lies on a 6-fold site of Ga, with 6 O at 2.02 to 2.15 Å. One Zn lies on a 4-fold site of Ga, with 4 O at 1.90 to 2.02 Å. Those two atoms are 3.43 Å apart.", "relaxation_energy_eV": {"HSE06": 0.89, "DD-r²SCAN": 1.15, "HISS": 1.25, "r²SCAN": 0.47}, "phonon_energy_meV": {"HSE06": 37, "DD-r²SCAN": 34, "HISS": 34, "r²SCAN": 32}, "Huang_Rhys_factor": {"HSE06": 20.0, "DD-r²SCAN": 28.0, "HISS": 32.0, "r²SCAN": 9.3}}, {"charge": -2, "net_spin_μB": 0, "structure_in_HSE06": "One Mg lies on a 6-fold site of Ga, with 6 O at 2.00 to 2.18 Å. One Zn lies on a 4-fold site of Ga, with 4 O at 1.93 Å. Those two atoms are 3.42 Å apart.", "relaxation_energy_eV": {"HSE06": 1.43, "DD-r²SCAN": 1.47, "HISS": 1.52, "r²SCAN": 0.61}, "phonon_energy_meV": {"HSE06": 38, "DD-r²SCAN": 39, "HISS": 39, "r²SCAN": 42}, "Huang_Rhys_factor": {"HSE06": 33.0, "DD-r²SCAN": 34.0, "HISS": 35.0, "r²SCAN": 11.0}}], "electron_capture": {"reaction": "Mg_Ga–Zn_Ga(-1) + e⁻ → Mg_Ga–Zn_Ga(-2)", "centre": "repulsive", "energy_released_eV": {"HSE06": 2.8, "DD-r²SCAN": 3.43, "HISS": 3.49, "r²SCAN": 2.24}, "barrier_rests_on_an_extended_curve_in": "r²SCAN", "Marcus's_barrier_eV": {"HSE06": 0.58, "DD-r²SCAN": 0.86, "HISS": 0.8, "r²SCAN": 1.32}, "emitted_light_eV": {"HSE06": 1.37, "DD-r²SCAN": 1.97, "HISS": 1.97, "r²SCAN": 1.62}, "its_width_at_0_K_eV": {"HSE06": 0.68, "DD-r²SCAN": 0.63, "HISS": 0.63, "r²SCAN": 0.48}, "absorbed_light_that_frees_the_carrier_eV": {"HSE06": 3.7, "DD-r²SCAN": 4.58, "HISS": 4.75, "r²SCAN": 2.71}, "direct_multiphonon_cross_section_at_300_K_cm²": {"HSE06": 3.6e-21, "DD-r²SCAN": 2.2e-24, "HISS": 1.9e-24, "r²SCAN": 1.3e-24}, "its_range_among_the_hybrids_in_decades": 3.3, "in_HSE06": {"coupling_eV_per_u½Å": 0.0031, "coupling_taken_at": "Mg_Ga–Zn_Ga(-2)", "Sommerfeld_factor_at_300_K": 0.029, "coefficient_at_300_K_cm³_per_s": 8e-14, "cross_section_cm²": {"150 K": 2.8e-22, "450 K": 1.9e-20}, "its_activation_energy_near_300_K_eV": 0.11}}, "hole_capture": {"reaction": "Mg_Ga–Zn_Ga(-2) + h⁺ → Mg_Ga–Zn_Ga(-1)", "centre": "attractive", "energy_released_eV": {"HSE06": 1.4, "DD-r²SCAN": 2.11, "HISS": 1.9, "r²SCAN": 0.78}, "barrier_rests_on_an_extended_curve_in": "HSE06, DD-r²SCAN, HISS and r²SCAN", "barrier_on_the_curves_eV": {"DD-r²SCAN": "0.2 to 0.4, by where the extension begins", "r²SCAN": 0.06}, "Marcus's_barrier_eV": {"HSE06": 0.01, "DD-r²SCAN": 0.12, "HISS": 0.05, "r²SCAN": 0.03}, "emitted_light_eV": {"HSE06": 0.51, "DD-r²SCAN": 0.96, "HISS": 0.64, "r²SCAN": 0.31}, "its_width_at_0_K_eV": {"HSE06": 0.4, "DD-r²SCAN": 0.46, "HISS": 0.5}, "absorbed_light_that_frees_the_carrier_eV": {"HSE06": 2.84, "DD-r²SCAN": 3.58, "HISS": 3.42, "r²SCAN": 1.4}, "doubts_on_the_cross_section": "A value over 1.1e-14 cm² passes what s-wave scattering allows at 300 K, so it only shows that the capture is very fast.", "direct_multiphonon_cross_section_at_300_K_cm²": {"HSE06": 7.4e-14, "HISS": 8.5e-14, "r²SCAN": 1.3e-13}, "its_range_among_the_hybrids_in_decades": 0.1, "in_HSE06": {"coupling_eV_per_u½Å": 0.028, "coupling_taken_at": "Mg_Ga–Zn_Ga(-1)", "Sommerfeld_factor_at_300_K": 56.0, "coefficient_at_300_K_cm³_per_s": 4.5e-07, "cross_section_cm²": {"150 K": 1.1e-13, "450 K": 7.4e-14}, "its_activation_energy_near_300_K_eV": 0.0}}, "agreement_between_methods": {"the_level_lies": {"in the gap's lower half": "HSE06, DD-r²SCAN, HISS and r²SCAN"}, "the_lower_barrier_on_the_curves_is": {"the hole's": "HSE06, HISS and r²SCAN"}, "the_electron's_capture_is": {"inverted": "HSE06, DD-r²SCAN, HISS and r²SCAN"}, "the_hole's_capture_is": {"inverted": "HSE06, DD-r²SCAN, HISS and r²SCAN"}, "range_of_λ_among_the_hybrids_as_percent_of_its_mean": 17}, "atoms_in_HSE06": {"orbital_that_takes_the_carrier": "By Löwdin's projections at x = 0.5 and one k-point, which can make like atoms differ, it has 50% on O6 (mostly p) and 28% on O8 (mostly p), and 1% on the half of the atoms that is furthest from the defect.", "bonds_and_near_distances_that_change_most_Å_from_-1_to_-2": ["O6–O8 2.32 → 2.84", "Ga3–O6 1.997 → 1.867", "Ga1–O6 1.895 → 1.804", "O6–Zn1 2.022 → 1.932", "O8–Mg1 2.080 → 2.001", "Ga2–O8 1.860 → 1.802", "Ga3–O10 1.966 → 2.020"], "columns": "atom | place at x = 0, in Å from the defect's middle | move to x = 1, in Å | moments at x = 0 and 1, in μB | Bader charges likewise", "nearest_atoms": ["Mg1 | 0.74 -0.78 -1.34 | -0.04 0.00 -0.02 | 0.00 0.00 | 1.75 1.75", "Zn1 | -0.74 0.78 1.34 | -0.07 -0.06 -0.01 | 0.01 0.00 | 1.34 1.34", "O1 | -0.36 0.71 3.19 | 0.02 0.00 0.00 | 0.01 0.00 | -1.33 -1.33", "O2 | 0.61 0.80 0.00 | -0.02 0.01 0.00 | 0.00 0.00 | -1.38 -1.39", "O3 | -1.88 2.30 1.03 | 0.00 0.00 0.00 | 0.00 0.00 | -1.33 -1.34", "O4 | 1.03 -2.37 -2.54 | 0.04 -0.01 0.00 | 0.00 0.00 | -1.40 -1.40", "O5 | 1.07 0.78 -2.58 | 0.05 0.02 -0.01 | 0.01 0.00 | -1.40 -1.40", "O6 | -1.80 -0.86 0.81 | -0.07 -0.01 0.23 | 0.57 0.00 | -0.96 -1.34", "O7 | 2.67 -0.83 -0.62 | -0.02 0.00 0.00 | 0.00 0.00 | -1.40 -1.40", "O8 | -1.34 -0.81 -1.46 | 0.07 0.01 -0.27 | 0.34 0.00 | -1.17 -1.39", "O9 | 0.56 -2.40 0.07 | -0.03 0.00 0.02 | 0.00 0.00 | -1.38 -1.39", "Ga1 | -0.77 -2.37 1.32 | -0.06 0.05 0.02 | 0.01 0.00 | 1.97 1.97", "Ga2 | -2.25 0.74 -1.94 | 0.03 -0.02 -0.03 | 0.01 0.00 | 1.97 1.97", "Ga3 | -3.79 -0.80 0.70 | 0.08 -0.01 0.04 | 0.01 0.00 | 2.04 2.04", "O10 | -5.64 -0.80 0.04 | 0.04 0.00 0.00 | 0.00 0.00 | -1.35 -1.35"]}, "curves_in_HSE06": {"columns": "x | Q in u½Å | the cell's energy in eV above its own minimum, of Mg_Ga–Zn_Ga(-1) | of Mg_Ga–Zn_Ga(-2). Brackets mark a point that the curve leaves out, as one charge's electrons are changing their state there or before it, and a dash one that wasn't obtained.", "points": ["-1.33 | -3.18 | 2.646 | (6.933)", "-1.04 | -2.50 | 1.454 | (5.563)", "-0.74 | -1.78 | 0.645 | 3.916", "-0.41 | -0.99 | 0.178 | 2.429", "0.00 | 0.00 | 0.000 | 1.136", "0.25 | 0.60 | 0.053 | 0.617", "0.50 | 1.20 | 0.196 | 0.266", "0.75 | 1.80 | 0.397 | 0.065", "1.00 | 2.40 | 0.595 | 0.000", "1.37 | 3.27 | (0.871) | 0.130", "1.79 | 4.29 | (1.384) | 0.586", "2.24 | 5.36 | – | 1.387", "2.72 | 6.51 | – | 2.588"]}, "host_crystal": {"primitive_cell_Å": ["0.0000 3.0398 0.0000", "-1.3888 0.0000 5.6410", "6.1283 -1.5199 0.0022"], "supercell_matrix": [[-2, -2, -1], [-4, 1, 0], [1, -1, -2]], "nearest_image_Å": 12.6, "means_over_directions_in_r²SCAN": {"optical_permittivity": 3.78, "static_permittivity": 11.0, "mean_longitudinal_optical_phonon_meV": 80}, "masses_of_one_band_and_valley_in_HSE06": {"electron": {"density_of_states": 0.27, "harmonic_mean": 0.27}, "hole": {"density_of_states": 3.7, "harmonic_mean": 3.6}}}, "notes_on_the_results": {"notes_with_values_in_HSE06_unless_they_name_another_method": ["This Mg_Ga–Zn_Ga(-1) lies 0.19 eV above the lowest that was found at that charge, and so is metastable. The level between the two charges' lowest states is at 1.60 eV from the valence band's edge.", "In the search for starts this pair at -2 lay above its separated parts at every Fermi level, so there it isn't bound, and would last only while they can't move."]}, "run_times": ["HSE06 relaxation and search for lower electronic states in our DFT code, 4 runs (170 atoms): 26 to 54 s each on one H100.", "HSE06 in our DFT code: both charges' relaxations, the points of both curves, and the searches for lower electronic states (170 atoms): 224 s on one H100.", "HSE06 relaxation of the perfect supercell, and band edges in the primitive cell, in our DFT code (170 atoms): 19 s on one H200.", "HSE06 electron–phonon couplings with the band edges in our DFT code (170 atoms): 163 s on one H100.", "DD-r²SCAN in our DFT code: both charges' relaxations, the points of both curves, and the searches for lower electronic states (170 atoms): 282 s on one H100.", "DD-r²SCAN relaxation of the perfect supercell, and band edges in the primitive cell, in our DFT code (170 atoms): 17 s on one H200.", "HISS in our DFT code: both charges' relaxations, the points of both curves, and the searches for lower electronic states (170 atoms): 355 s on one H100.", "HISS relaxation of the perfect supercell, and band edges in the primitive cell, in our DFT code (170 atoms): 51 s on one H200.", "r²SCAN in our DFT code: both charges' relaxations, the points of both curves, and the searches for lower electronic states (170 atoms): 974 s on 32 vCPUs (AMD EPYC 9755).", "r²SCAN relaxation of the perfect supercell, and band edges in the primitive cell, in our DFT code (170 atoms): 20 s on 32 vCPUs (AMD EPYC)."]}